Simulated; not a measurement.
{"material": "amorphous SiO₂/largely crystalline HfO₂ with an oxide layer of 50% Be and 50% Ho, at 10.9×10¹⁴ cations/cm²", "family": "thinner and thicker dipole layers between amorphous silica and largely crystalline hafnia", "design": {"dopant": "Ho", "codopant": "Be", "share": 50, "cations": 12}, "added_cations_1e14_per_cm2": {"Be": 5.44, "Ho": 5.44}, "method": "Learned potentials made this structure. NEP89 quenched the two films, and PET-MAD relaxed them, and then, with every mass set to 25 u, melted the middle of the stack at 5000 K, held it at 3200 K for 4.5 ps, cooled it to 1400 K in 9 ps and then to 100 K, and relaxed it. r²SCAN in our DFT code at 500 eV (PAW, Γ point, dipole correction) then relaxed it for up to 12 steps, towards 0.12 eV/Å. Atoms tagged 0 stayed where the potentials put them, and those tagged 2 moved as one body. The undoped stacks' and crystalline oxides' values were calculated beforehand in our DFT code, with the same PAW files. A threshold shift is the vacuum step of a blank, which is the same stack with a layer of HfO₂, less this stack's. The learned potential is poor for open 4f shells, so it melted Y in place of Ho, and only the DFT relaxation tells the two apart. There Ho is trivalent, with its 4f electrons held in the core, so their levels are left out of the gap. The blank's layer has as many cations as this one. What HSE06 adds to the blank is taken from a blank with eight. No cell was tested for whether bonds still join the silica to the hafnia.", "check_against_measurements": "At this dose the method failed its check. With La, Al and Y, mean shifts from the blank were 0.37 V off, where predicting no shift gives 0.29, though the three came out in the measured order. From the stack with no layer, which wasn't the check's zero, they were 0.20 V off. The measured values were interpolated or scaled from other doses, and the other elements and quantities are unchecked at this one. No measured shift was compared for Be. No measured shift was compared for Ho.", "limits": "There is no silicon channel, gate metal or fixed charge, and the layer was put at the interface by hand. The potentials have no explicit long-range electrostatics. PET-MAD's energies favour large dipoles more than r²SCAN's do, so it probably exaggerates differences between layers. The slab's free faces can set its gap. The melt's height is fixed by an assumed volume for each oxide, which the added thickness mostly repeats.", "note": "This is one small glass. Its step scatters from glass to glass by 0.6 to 1.2 V, depending on the layer, so only the mean of many is a prediction. A state's shares are as our DFT code divides it among the atoms, and another division would give other shares.", "caution": "Some of these results are doubtful; see the notes after them.", "zero_of_the_shifts": "The blank only adds HfO₂ to HfO₂, which should shift nothing, yet its vacuum step lies 0.41 ± 0.05 V from that of the stack with no layer, for an unknown cause. So the zero of these shifts is unsure by about that much, and those from the blank were mostly more negative than the measured ones. This layer's mean shift is negative from the blank and positive from the stack with no layer, so the calculation doesn't show which way it moves a threshold.", "threshold_shift_of_all_cells_V": {"mean": -0.375, "standard_error": 0.075, "cells": 128, "mean_from_the_stack_with_no_layer": 0.035}, "r2SCAN": {"vacuum_step_hafnia_less_silica_eV": -0.955, "slab_gap_eV": 3.753, "highest_filled_state_shares": {"O": 0.93, "Si": 0.01, "Hf": 0.01, "Be": 0.04, "Ho": 0.01}, "lowest_empty_state_shares": {"O": 0.41, "Si": 0.0, "Hf": 0.59, "Be": 0.0, "Ho": 0.0}, "threshold_shift_V": -0.191, "largest_force_left_eV_per_angstrom": 0.115, "dopants": {"Be": {"effective_coordination_number": 3.03, "oxygen_bond_angstrom": 1.56, "share_of_its_oxygens_on_Si": 0.44, "share_of_its_oxygens_on_Hf": 0.38}, "Ho": {"effective_coordination_number": 5.73, "oxygen_bond_angstrom": 2.28, "share_of_its_oxygens_on_Si": 0.29, "share_of_its_oxygens_on_Hf": 0.74}}, "Si_O_Si_bridges": 40, "oxygens_on_one_Si": 15, "O_O_bonds": 0}, "structure_from_the_learned_potentials": {"cell_angstrom": [10.5, 10.5, 29.0], "elements": "O Si Si O O Si Si O O Si O O Si O O O O O Si O O O O O O O O O Si O O Si O O O Si Si O O O Si O O O Si O O Si O O Si Si Si O Si O O O O Si O O Si Si Si O Si Si O O O O O O Hf O Hf Hf O O O O Hf Hf O Hf O O O O O O Hf Hf O O Hf Hf O O Hf O O Hf Hf O O O O Hf Hf O O Hf O O Hf O O O O O Hf O O Hf O Hf O Hf O O O O Hf O O O Hf O O O O Hf O O O O Be O Ho O O Be O Ho O O O Ho Ho Be Be O Be Ho O O Ho Be O", "tags": "011101000001011010001111010101010000000011110111101000111001010111011001112211222121221112221211221122122221111211211122121212111222221211221121111111111111111111111111111", "positions_angstrom": [[0.079, 10.281, 7.566], [8.887, 1.888, 10.766], [7.237, 5.721, 10.881], [1.058, 3.658, 9.776], [1.404, 2.57, 7.362], [7.009, 3.459, 8.977], [5.028, 10.358, 6.93], [2.867, 2.865, 5.252], [10.083, 4.404, 7.585], [9.795, 4.608, 5.974], [2.537, 8.238, 8.334], [8.29, 2.704, 9.52], [1.362, 2.436, 5.74], [6.648, 9.778, 18.08], [4.868, 0.937, 11.065], [9.0, 10.304, 5.406], [7.637, 7.213, 10.439], [5.268, 10.115, 8.509], [1.043, 3.939, 8.162], [8.203, 4.44, 5.623], [8.615, 9.229, 9.175], [5.704, 5.616, 11.424], [3.604, 9.281, 10.498], [0.87, 8.724, 10.238], [4.459, 1.349, 6.626], [8.882, 9.07, 11.801], [0.972, 0.906, 5.35], [3.846, 3.623, 11.314], [0.024, 10.211, 5.928], [0.903, 4.854, 12.206], [4.045, 9.175, 6.397], [5.082, 2.576, 11.186], [6.815, 3.069, 7.406], [0.403, 8.743, 5.407], [2.076, 5.134, 7.767], [9.358, 0.05, 8.618], [3.682, 5.298, 7.989], [0.218, 3.483, 5.213], [10.279, 6.094, 5.524], [7.656, 1.917, 5.287], [4.206, 5.205, 11.08], [10.013, 0.715, 13.051], [8.13, 5.2, 12.088], [5.922, 2.685, 12.55], [0.621, 7.326, 6.147], [3.945, 5.516, 9.525], [3.494, 1.305, 14.035], [4.958, 10.014, 10.152], [6.373, 9.436, 10.776], [2.228, 7.192, 5.936], [9.202, 9.838, 13.223], [4.264, 2.882, 6.098], [7.805, 0.562, 6.152], [8.265, 0.832, 7.697], [3.718, 10.28, 14.459], [5.698, 2.915, 9.73], [7.221, 5.001, 9.387], [6.435, 10.212, 6.148], [4.238, 3.925, 7.355], [1.897, 6.005, 12.871], [4.31, 6.599, 7.235], [2.276, 5.408, 14.367], [3.308, 7.849, 6.945], [0.78, 3.439, 11.402], [1.04, 8.26, 8.794], [9.897, 0.887, 9.896], [7.058, 3.302, 5.835], [7.882, 8.773, 10.587], [5.171, 2.751, 17.631], [5.545, 3.432, 5.218], [0.199, 7.421, 7.732], [9.705, 3.023, 11.604], [9.653, 7.138, 20.119], [4.347, 5.588, 18.005], [4.251, 3.751, 22.261], [0.369, 3.754, 23.735], [0.348, 8.867, 19.699], [5.946, 3.0, 15.772], [5.666, 5.506, 21.778], [3.137, 5.501, 21.973], [2.811, 0.25, 23.784], [9.094, 1.217, 16.971], [6.914, 2.0, 23.361], [0.408, 5.451, 19.701], [8.388, 5.502, 21.973], [6.915, 9.0, 23.361], [1.636, 9.971, 12.33], [1.559, 10.333, 19.057], [7.384, 1.859, 19.098], [8.06, 7.25, 23.785], [5.62, 3.754, 23.733], [5.664, 2.004, 21.776], [3.831, 6.029, 15.916], [1.666, 8.999, 23.363], [4.302, 7.167, 20.182], [6.732, 7.426, 19.386], [1.665, 5.5, 23.364], [4.252, 7.252, 22.262], [2.311, 4.168, 16.649], [2.072, 7.002, 16.488], [1.665, 2.0, 23.361], [0.37, 0.254, 23.734], [3.783, 8.617, 18.312], [9.502, 3.751, 22.261], [9.502, 7.253, 22.261], [0.369, 7.256, 23.737], [0.415, 2.005, 21.778], [1.302, 7.438, 12.923], [4.757, 3.821, 20.083], [0.747, 5.506, 15.965], [5.743, 5.65, 19.568], [3.138, 9.0, 21.973], [4.628, 4.291, 15.189], [3.322, 3.792, 18.276], [8.061, 0.25, 23.784], [3.175, 1.936, 19.048], [5.435, 1.962, 19.529], [0.319, 2.389, 18.19], [2.81, 7.248, 23.786], [3.137, 2.003, 21.972], [10.114, 5.454, 17.757], [8.387, 9.002, 21.973], [6.31, 0.713, 12.964], [2.811, 3.75, 23.787], [1.649, 7.273, 19.405], [9.501, 0.252, 22.26], [9.67, 0.218, 20.124], [1.291, 1.754, 19.708], [6.295, 1.304, 14.892], [4.25, 0.252, 22.26], [5.619, 0.255, 23.734], [0.416, 5.506, 21.779], [8.387, 2.002, 21.971], [5.619, 7.254, 23.737], [5.365, 8.928, 19.453], [0.416, 9.004, 21.777], [10.071, 8.858, 14.207], [4.746, 0.212, 20.166], [6.916, 5.5, 23.363], [5.666, 9.004, 21.778], [9.587, 8.961, 18.158], [9.639, 3.946, 20.116], [8.061, 3.75, 23.786], [8.431, 0.17, 18.447], [7.707, 9.97, 13.867], [1.91, 4.116, 19.654], [5.016, 9.712, 13.622], [9.737, 6.258, 14.9], [0.161, 1.498, 16.882], [0.13, 3.752, 15.091], [8.358, 7.046, 17.947], [5.124, 7.374, 15.656], [7.725, 3.829, 15.811], [9.262, 7.754, 14.995], [3.241, 6.071, 11.985], [8.903, 4.412, 13.9], [7.784, 1.114, 11.594], [1.39, 1.07, 16.138], [2.421, 9.283, 14.606], [6.28, 9.217, 15.586], [8.743, 3.443, 18.0], [3.146, 7.473, 19.137], [1.313, 8.868, 13.493], [1.528, 2.273, 12.243], [0.926, 0.802, 12.464], [2.335, 9.539, 16.822], [8.094, 7.961, 16.002], [4.227, 10.214, 16.046], [2.081, 2.72, 14.734], [2.174, 9.294, 11.092], [7.291, 5.03, 18.542]]}, "structure_after_r2SCAN": {"cell_angstrom": [10.5, 10.5, 29.0], "elements": "O Si Si O O Si Si O O Si O O Si O O O O O Si O O O O O O O O O Si O O Si O O O Si Si O O O Si O O O Si O O Si O O Si Si Si O Si O O O O Si O O Si Si Si O Si Si O O O O O O Hf O Hf Hf O O O O Hf Hf O Hf O O O O O O Hf Hf O O Hf Hf O O Hf O O Hf Hf O O O O Hf Hf O O Hf O O Hf O O O O O Hf O O Hf O Hf O Hf O O O O Hf O O O Hf O O O O Hf O O O O Be O Ho O O Be O Ho O O O Ho Ho Be Be O Be Ho O O Ho Be O", "tags": "011101000001011010001111010101010000000011110111101000111001010111011001112211222121221112221211221122122221111211211122121212111222221211221121111111111111111111111111111", "positions_angstrom": [[0.079, 10.281, 7.566], [8.899, 1.928, 10.702], [7.259, 5.762, 10.738], [1.085, 3.585, 9.737], [1.404, 2.57, 7.362], [7.051, 3.496, 8.954], [5.028, 10.358, 6.93], [2.867, 2.865, 5.252], [10.083, 4.404, 7.585], [9.795, 4.608, 5.974], [2.537, 8.238, 8.334], [8.394, 2.819, 9.462], [1.362, 2.436, 5.74], [6.747, 9.569, 17.636], [4.876, 0.987, 11.044], [9.0, 10.304, 5.406], [7.469, 7.279, 10.285], [5.268, 10.115, 8.509], [1.043, 3.939, 8.162], [8.203, 4.44, 5.623], [8.569, 9.232, 9.082], [5.789, 5.567, 11.422], [3.582, 9.349, 10.461], [0.828, 8.919, 10.126], [4.459, 1.349, 6.626], [8.95, 9.034, 11.614], [0.972, 0.906, 5.35], [3.922, 3.65, 11.412], [0.024, 10.211, 5.928], [0.933, 4.917, 11.978], [4.045, 9.175, 6.397], [5.155, 2.6, 11.282], [6.815, 3.069, 7.406], [0.403, 8.743, 5.407], [2.076, 5.134, 7.767], [9.358, 0.05, 8.618], [3.682, 5.298, 7.989], [0.218, 3.483, 5.213], [10.279, 6.094, 5.524], [7.656, 1.917, 5.287], [4.284, 5.214, 11.063], [9.933, 0.707, 12.92], [8.282, 5.255, 11.822], [5.954, 2.625, 12.706], [0.621, 7.326, 6.147], [4.028, 5.451, 9.505], [3.722, 1.233, 13.795], [4.944, 10.063, 10.135], [6.377, 9.524, 10.783], [2.228, 7.192, 5.936], [9.237, 9.769, 13.056], [4.264, 2.882, 6.098], [7.805, 0.562, 6.152], [8.265, 0.832, 7.697], [3.782, 10.174, 14.203], [5.829, 2.969, 9.863], [7.192, 5.067, 9.239], [6.435, 10.212, 6.148], [4.238, 3.925, 7.355], [1.902, 6.086, 12.619], [4.31, 6.599, 7.235], [2.281, 5.456, 14.078], [3.308, 7.849, 6.945], [0.8, 3.444, 11.342], [1.028, 8.335, 8.735], [9.903, 0.907, 9.87], [7.058, 3.302, 5.835], [7.848, 8.794, 10.49], [5.282, 2.592, 17.084], [5.545, 3.432, 5.218], [0.199, 7.421, 7.732], [9.732, 3.022, 11.594], [9.752, 6.91, 19.632], [4.44, 5.417, 17.58], [4.355, 3.513, 21.768], [0.473, 3.516, 23.242], [0.449, 8.646, 19.219], [5.921, 2.826, 15.13], [5.77, 5.268, 21.285], [3.24, 5.263, 21.48], [2.915, 0.012, 23.29], [9.235, 1.019, 16.455], [7.018, 1.762, 22.868], [0.536, 5.2, 19.234], [8.492, 5.263, 21.48], [7.019, 8.762, 22.868], [1.607, 10.063, 12.227], [1.641, 10.155, 18.634], [7.513, 1.648, 18.568], [8.164, 7.012, 23.292], [5.724, 3.516, 23.24], [5.768, 1.766, 21.282], [3.834, 5.928, 15.573], [1.77, 8.761, 22.869], [4.411, 6.933, 19.714], [6.84, 7.202, 18.95], [1.769, 5.262, 22.87], [4.356, 7.013, 21.769], [2.272, 4.125, 16.362], [2.112, 6.939, 16.189], [1.769, 1.762, 22.868], [0.473, 0.016, 23.241], [3.882, 8.401, 17.883], [9.606, 3.513, 21.768], [9.605, 7.015, 21.768], [0.473, 7.018, 23.244], [0.518, 1.767, 21.284], [1.274, 7.504, 12.568], [4.886, 3.574, 19.58], [0.78, 5.429, 15.632], [5.858, 5.424, 19.107], [3.242, 8.762, 21.48], [4.375, 4.05, 14.855], [3.477, 3.584, 17.797], [8.165, 0.012, 23.29], [3.301, 1.704, 18.502], [5.557, 1.727, 18.972], [0.383, 2.2, 17.742], [2.914, 7.01, 23.292], [3.241, 1.765, 21.479], [10.14, 5.258, 17.362], [8.491, 8.764, 21.48], [6.332, 0.522, 12.817], [2.915, 3.512, 23.293], [1.762, 7.033, 18.994], [9.605, 0.014, 21.767], [9.684, -0.075, 19.638], [1.429, 1.628, 19.23], [6.392, 0.969, 14.767], [4.354, 0.014, 21.767], [5.723, 0.017, 23.241], [0.52, 5.268, 21.285], [8.491, 1.764, 21.478], [5.722, 7.016, 23.243], [5.472, 8.71, 19.008], [0.52, 8.766, 21.284], [10.14, 8.812, 14.021], [4.867, 0.002, 19.678], [7.02, 5.262, 22.869], [5.77, 8.766, 21.285], [9.743, 8.734, 17.642], [9.745, 3.712, 19.635], [8.165, 3.512, 23.292], [8.561, -0.055, 17.908], [7.717, 9.751, 13.629], [2.039, 3.825, 19.224], [5.035, 9.534, 13.351], [9.766, 6.168, 14.562], [0.28, 1.378, 16.388], [0.226, 3.669, 14.742], [8.468, 6.829, 17.571], [5.177, 7.178, 15.226], [7.692, 3.666, 15.304], [9.293, 7.651, 14.708], [3.304, 6.174, 11.836], [8.98, 4.309, 13.603], [7.735, 1.185, 11.456], [1.559, 1.014, 15.694], [2.489, 9.176, 14.328], [6.306, 9.019, 15.31], [8.802, 3.222, 17.512], [3.251, 7.237, 18.679], [1.307, 8.867, 13.296], [1.542, 2.296, 12.206], [0.864, 0.846, 12.407], [2.415, 9.394, 16.518], [8.113, 7.8, 15.679], [4.285, 10.053, 15.775], [2.285, 2.716, 14.448], [2.136, 9.378, 11.003], [7.398, 4.814, 18.082]]}, "notes_on_the_results": {"known_limit": "Where our DFT code holds a lanthanide's 4f shell in the core, it uses pslibrary's PAW files with an added f projector. That projector was set by agreement with VASP, so a repeat in VASP isn't wholly independent. "}, "run_times": ["melt and quench of 2 cells with the learned potential PET-MAD, 64 runs (171 atoms): 2,297 to 5,352 s each on 4 vCPUs (AMD EPYC, Intel Xeon).", "r²SCAN relaxation in our DFT code, 128 runs (171 atoms): 134 to 730 s each on 16 vCPUs (AMD EPYC, Intel Xeon).", "HSE06 single point in our DFT code, 4 runs (171 atoms): 404 to 484 s each on 16 vCPUs (AMD EPYC)."]}